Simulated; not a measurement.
{"formula": "Cu3VTe4", "space_group": "P-43m", "property": "piezoelectric response", "method": {"name": "r²SCAN+rVV10, from the Berry phases and stresses of strained cells, the Born charges and the vibrations at Γ, at 0 K, with the response to a field in r²SCAN", "program": "dft", "known_error": "In our tests of r²SCAN on three crystals like wurtzite, d₃₃ was 2 to 20% from the measured one, and a soft crystal's coefficients, or those whose electrons' and atoms' parts largely cancel, can be much further off."}, "notes": ["The coefficients are the independent ones of one domain, in Voigt's notation, with x along a and y in the plane of a and b. e is for a held strain, and d for a free crystal.", "The values leave out spin–orbit coupling.", "The remaining notes are on the crystal's structure and ground state.", "r²SCAN+rVV10 puts Cu's and Ag's filled d levels too high, so such a compound's gap is typically 0.6 to 1.1 eV too narrow, and can close."], "structure": {"cell": {"a": 5.846}, "sites": [["Cu", "3c", 0, 0.5, 0.5], ["V", "1b", 0.5, 0.5, 0.5], ["Te", "4e", 0.2467, 0.2467, 0.2467]], "relaxed_in": "r²SCAN+rVV10", "starting_structure": "a calculated one from the Materials Project"}, "values": {"largest_longitudinal_e_C_per_m2": 0.16, "largest_longitudinal_d_pC_per_N": 3.4, "largest_shear_d_pC_per_N": 5.9, "size_of_hydrostatic_d_pC_per_N": 0.0, "largest_longitudinal_g_mV_m_per_N": 33.6, "largest_thickness_coupling_k2_percent": 0.4, "largest_shear_thickness_coupling_k2_percent": 0.8, "largest_clamped_film_e31f_C_per_m2": 0.14, "largest_harvesting_figure_GPa": 0.2, "e_C_per_m2": {"e14": -0.14}, "d_pC_per_N": {"d14": -5.9}, "elastic_constants_GPa": {"C11": 65.1, "C12": 23.0, "C44": 22.9}}, "ground_state": {"method": "r²SCAN+rVV10", "program": "dft", "energy_above_hull_meV_per_atom": 0, "magnetic_order": "none"}, "notes_on_the_results": {"notes": ["The longitudinal e is largest in size along [111], at −0.16 C/m². Of that, +0.22 comes from the electrons with the atoms held, and −0.38 from the atoms' shifts, to which the vibration at 98 cm⁻¹ (73% Te and 22% Cu, by kinetic energy) gives −0.30.", "A plate's most nearly longitudinal thickness vibration has a coupling k² of up to 0.4%, with the plate's normal along [111]. Along it, the static permittivity with the cell held is 11.5, and the stiffness against stretching is 68 GPa. A shear thickness vibration's k² is up to 0.8%, with the normal along [110].", "In a film that its substrate holds in the plane, the transverse coefficient e₃₁,f, which is the charge on its faces for a stretch in the plane, is up to 0.14 C/m² in size, with the film's normal along (x, y, z) = (0.41, 0.41, 0.81). The harvesting figure e₃₁,f²/ε is up to 0.2 GPa, with the normal along (x, y, z) = (0.41, 0.41, 0.81), where the film's relative permittivity is 11.5.", "In size, the largest longitudinal d is 3.4 pC/N, along [111]. The largest voltage coefficient g of a plate with electrodes on its faces, which is d over the free crystal's permittivity, both along its normal, is 33.6 mV m/N, along [111]. The largest shear coefficient of any cut is 5.9 pC/N in size, with the field along [001], and the shear in the plane normal to the field. The crystal isn't polar, so an equal pressure on all sides gives no polarisation."]}, "run_times": {"this_property": ["r²SCAN+rVV10 finite-difference Γ-point phonons with their ground state (8 atoms, 108 k-points): 60 s on 16 vCPUs (AMD EPYC).", "r²SCAN DFPT permittivity and Born charges with their ground state (8 atoms, 108 k-points, 384-point k-mesh for the field's response in a reduced basis): 8.1 min on 4 vCPUs (Intel Xeon).", "r²SCAN+rVV10 single point with Berry-phase polarisation (8 atoms, 8×8×8 k-mesh): 68 s on 4 vCPUs (Intel Xeon).", "r²SCAN+rVV10 single point with Berry-phase polarisation, 2 runs (8 atoms, 8×8×8 k-mesh): 66 to 80 s each on 16 vCPUs (AMD EPYC).", "Together these used 92 vCPU-minutes."]}}